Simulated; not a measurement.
{"formula": "KTl4Cl5", "space_group": "Immm", "property": "electric field gradients and quadrupole couplings", "method": {"name": "r²SCAN+rVV10", "program": "dft", "known_error": "In our tests on 74 crystals, 83 quadrupole couplings of various elements lay typically 10% from the measured ones, and within 25% four times in five, though small ones can be far off."}, "notes": ["The gradients are for atoms at rest. Vzz is the tensor's principal value of largest size. A coupling is the size of eQVzz/h, for the isotope's tabulated quadrupole moment Q (Stone, IAEA, INDC(NDS)-0833, 2021). A site's number counts its element's sites in the structure's order.", "Spin–orbit coupling is left out, which can move the gradients at and beside Tl. In our tests it moved some heavy elements' by next to nothing, and Bi's in Bi₂Se₃ by over half.", "We haven't compared a gradient at Tl1 and Tl2 with measurement, so the known error doesn't cover it.", "The remaining notes are on the crystal's structure and ground state.", "Without spin–orbit coupling, the gap in r²SCAN+rVV10 of a halide of Tl or Pb is typically about 10% too narrow.", "With spin–orbit coupling a gap in r²SCAN+rVV10 is usually too narrow, so it needn't be nearer the real one than the gap without."], "caution": "Some of these results are doubtful; see the notes after them.", "values": {"sites": {"K": {"Vzz_1e21_V_per_m2": 0.48, "asymmetry": 0.7, "isotope": "39K", "quadrupole_coupling_size_MHz": 0.703, "highest_NQR_line_MHz": 0.379}, "Tl1": {"Vzz_1e21_V_per_m2": -0.99, "asymmetry": 0.99}, "Tl2": {"Vzz_1e21_V_per_m2": -1.17, "asymmetry": 0.94}, "Cl1": {"Vzz_1e21_V_per_m2": -2.24, "asymmetry": 0.12, "Vzz_axis": "along b (towards a neighbouring K)", "isotope": "35Cl", "quadrupole_coupling_size_MHz": 4.42, "highest_NQR_line_MHz": 2.21}, "Cl2": {"Vzz_1e21_V_per_m2": 1.36, "asymmetry": 0.11, "Vzz_axis": "along b (towards a neighbouring Tl)", "isotope": "35Cl", "quadrupole_coupling_size_MHz": 2.68, "highest_NQR_line_MHz": 1.34}, "Cl3": {"Vzz_1e21_V_per_m2": -0.146, "asymmetry": 0.89, "Vzz_axis": "along a", "isotope": "35Cl", "quadrupole_coupling_size_MHz": 0.288, "highest_NQR_line_MHz": 0.162}}}, "structure": {"cell": {"a": 4.456, "b": 6.331, "c": 22.552}, "sites": [["K", "2a", 0, 0, 0], ["Tl", "4i", 0, 0, 0.1979], ["Tl", "4i", 0, 0, 0.3996], ["Cl", "2d", 0.5, 0, 0.5], ["Cl", "4j", 0.5, 0, 0.0951], ["Cl", "4j", 0.5, 0, 0.2977]], "relaxed_in": "r²SCAN+rVV10", "starting_structure": "a calculated one from the Alexandria database"}, "ground_state": {"method": "r²SCAN+rVV10", "program": "dft", "energy_above_hull_meV_per_atom": 31, "magnetic_order": "none"}, "notes_on_the_results": {"notes": ["By Löwdin's projections, Cl1's p orbital along the axis of Vzz holds 1.92 electrons, and the two across it 1.81 each on average; Cl2's p orbital along the axis of Vzz holds 1.81 electrons, and the two across it 1.87 each on average; Cl3's p orbital along the axis of Vzz holds 1.82 electrons, and the two across it 1.81 each on average. These counts move charge from anions to cations, so they compare only between sites with like neighbours, and to about 0.03 electron. In our tests an imbalance of under 0.2 electron followed the gradient poorly.", "Where the asymmetry is near 1, Vzz's sign and axis say little."]}, "run_times": {"this_property": ["r²SCAN+rVV10 single point with electric field gradients (10 atoms, 120 k-points): 17 s on 4 vCPUs (AMD EPYC).", "r²SCAN+rVV10 single point (10 atoms, 120 k-points): 21 s on 4 vCPUs (AMD EPYC).", "Together these used 2.5 vCPU-minutes."]}}